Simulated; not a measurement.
{"fragment": "SiFI3", "formula": "SiFI3", "face": "MnP-type RhSi(011)", "about": "Part of a network of reactions for the thermal atomic layer deposition of RhSi on itself. The slab was cut from the crystal at rev-vdW-DF2's lattice (a = 5.570, b = 3.107, c = 6.393 Å), and is 7.0 Å thick, with its lowest 50% of atoms held and Si outermost. In rev-vdW-DF2 it had the lowest surface energy of 38 endings of 9 low-index faces that aren't polar, each in its smallest cell, at chemical potentials midway between those of the film's equilibria with its two neighbouring solids. In rev-vdW-DF2's tests of this slab with Cl, CO and an adatom, a finer k-mesh than the energies' moved an energy of adsorption by up to 0.02 eV (1.2%), and more held layers by 0.05 eV (3.8%), where the percentages are of those energies' mean size. The film is taken to be this form of the crystal, though it may grow in another, or be amorphous.", "method": "Plane-wave PAW DFT. rev-vdW-DF2 made the structures and vibrations, from starts that learned potentials proposed, and r²SCAN+rVV10, optB88-vdW and RPBE are single points on those structures. optB88-vdW is close kin to rev-vdW-DF2, so their agreement shows little, and RPBE has no dispersion, so it binds large fragments too weakly. A star marks what is adsorbed. Each fragment is alone in its cell on a clean face, where a film that grows is crowded and rough. Energies are electronic, with no zero-point energy unless they say so. The slab is Rh48Si48, with its lowest 48 atoms held, in a cell of 1.58 nm² by 25 Å, with a dipole correction. Its k-mesh is 2×2 shifted for structures and 2×2 shifted for energies, which are extrapolated from a Gaussian smearing of 0.2 eV. Each energy had a search for lower electronic states. rev-vdW-DF2's also tested for a magnet, and the other methods have spin only where it found one. Free molecules and solids were relaxed in rev-vdW-DF2 too, in cells and meshes of their own, and each method has one cutoff for them and the slab. Atoms count as bonded within 1.22 times the sum of their covalent radii plus 0.1 Å, and hollows of different stacking aren't told apart. Wavenumbers are with the slab held still, so by the reduced mass the stretch of a bond to one of its atoms is too low, by up to about half where that atom is much the lighter.", "search": "The learned potential PET-MAD relaxed 112 starts, which were made by bringing the free molecule down onto the face, so a form that lies behind a barrier isn't among them. It then tried 96 changes to the lowest. Another learned potential relaxed 144 more starts. DFT relaxed 5 of the proposed structures.", "known_errors": ["Against 9 binding energies of H, O and small molecules on Ru, Rh and Ir, derived from measurements, the mean absolute error was 0.33 eV (29% of the mean size) in rev-vdW-DF2, 0.49 (43%) in r²SCAN+rVV10, 0.33 (29%) in optB88-vdW and 0.29 (25%) in RPBE. In rev-vdW-DF2, all of them were too strong. RPBE's error is mostly that of NH₃ and two alkanes, which it binds too weakly or not at all. In rev-vdW-DF2, 7 differences between them of over 0.2 eV (0.61 on average) were 25% off, and 100% had the right sign. So rev-vdW-DF2 missed our pass mark (0.2 eV and 25%, with differences under 50% off and 85% right in sign). Trends between faces are barely tested. No measured case had a halogen, a precursor or a large ligand, or was on Mo or a compound.", "A random 75 early fragments were searched again, about three times as hard and from another seed. In rev-vdW-DF2 that found a state over 0.1 eV lower (3% of a mean formation energy) in 6 of them, by at most 0.8 eV. The larger ones among them had had about 50 to 65 starts on PET-MAD, where later ones have 112."], "adsorption_energy_eV": {"reaction": "SiFI3(g) → SiFI3*", "rev-vdW-DF2": -0.88, "r²SCAN+rVV10": -0.92, "optB88-vdW": -0.98, "RPBE": 0.32, "range": "1.30 eV, 168% of their mean size (0.10 eV without RPBE)", "signs": "differ, but only by RPBE's"}, "formation_energy_eV": {"reaction": "HF(g) + SiH4(g) + 3 HI(g) → SiFI3* + 4 H2(g)", "rev-vdW-DF2": -4.05, "r²SCAN+rVV10": -4.24, "optB88-vdW": -4.25, "RPBE": -2.5, "range": "1.75 eV, 47% of their mean size (0.20 eV without RPBE)", "signs": "agree"}, "desorption": {"about": "Whole, by detailed balance with an ideal gas, assuming that every collision sticks with no barrier, on 15 sites a nm². It may react sooner. The adsorbate's atoms vibrate harmonically on a rigid slab, with imaginary modes and those under 50 cm⁻¹ raised to that, which understates the entropy of what is loosely bound.", "°C": [200, 300, 400], "rev-vdW-DF2_zero_point_change_on_adsorbing_eV": 0.01, "free_energy_of_adsorption_at_10_Pa_eV": {"rev-vdW-DF2": [0.45, 0.72, 0.98], "r²SCAN+rVV10": [0.42, 0.68, 0.94], "optB88-vdW": [0.36, 0.62, 0.88]}, "log10_rate_constant_per_s": {"rev-vdW-DF2": [8.4, 9.9, 10.8], "r²SCAN+rVV10": [8.1, 9.6, 10.6], "optB88-vdW": [7.4, 9.0, 10.1], "range": [1.0, 0.9, 0.7]}, "unbound_at_this_structure_or_too_weakly_bound_for_a_rate_in": ["RPBE"]}, "in_rev-vdW-DF2": {"bonded": "I to 1 Rh; I to 1 Si", "bonds_to_the_slab_Å": {"I3–Rh(s)": [2.91], "I5–Si(s)": [3.13]}, "own_bonds_Å": {"F1–Si2": 1.6, "Si2–I3": 2.51, "Si2–I4": 2.45, "Si2–I5": 2.49}, "bader_charge_e": 0.06, "bader_charges_e": {"F1": -0.85, "Si2": 1.91, "I3": -0.24, "I4": -0.4, "I5": -0.36}, "work_function_eV": {"clean": 4.84, "with_it": 4.65}, "d_band_centre_of_the_bonded_atoms_when_clean_eV": -2.07, "largest_move_of_a_slab_atom_Å": 0.12, "wavenumbers_cm-1": "10 17 24 27 34 55 67 72 102 141 165 193 363 387 847", "poses_and_their_eV_above_it_on_the_structures_mesh": [["I to 1 Rh; I to 1 Si", 0.0], ["I to 1 Rh (×2)", 0.0]], "structure_Å": "F1 0.00 0.00 5.17; Si2 -0.05 -0.37 3.61; I3 -0.32 1.69 2.20; I4 -1.94 -1.89 3.23; I5 2.10 -1.49 3.06; Rh(s) 0.89 1.27 -0.42; Si(s) 1.62 -0.96 0.01"}, "doubts": ["Some of these results are doubtful; see the notes after them."], "notes_on_the_results": {"doubts": ["In DFT 2 of its 5 starts didn't stay whole, and the lowest of those became SiFI2* + I*, so this minimum may be a high and short-lived one, whose energy is no guide to how strongly the face binds it."]}, "run_times": ["a search for a fragment's poses with the learned potential PET-MAD (101 atoms): 549 s on 16 vCPUs (Intel Xeon).", "relaxations with a learned potential, and not DFT (101 atoms): 12 s on one shared H100.", "rev-vdW-DF2 relaxation of a slab, 6 runs (96 to 101 atoms): 34 to 316 s each on 16 vCPUs (AMD EPYC).", "rev-vdW-DF2 single point on a slab, with a search for lower electronic states, 4 runs (96 to 101 atoms): 30 to 456 s each on 16 vCPUs (AMD EPYC, Intel Xeon).", "r²SCAN+rVV10 single point on a slab, with a search for lower electronic states, 2 runs (96 to 101 atoms): 138 to 256 s each on 16 vCPUs (AMD EPYC, Intel Xeon).", "optB88-vdW single point on a slab, with a search for lower electronic states, 2 runs (96 to 101 atoms): 26 to 43 s each on 16 vCPUs (AMD EPYC).", "RPBE single point on a slab, with a search for lower electronic states, 2 runs (96 to 101 atoms): 19 to 39 s each on 16 vCPUs (AMD EPYC, Intel Xeon).", "rev-vdW-DF2 force constants of an adsorbate by finite differences in the DFT code (101 atoms): 621 s on 16 vCPUs (AMD EPYC)."]}